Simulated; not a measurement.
{"formula": "Al2O3", "space_group": "R-3c", "property": "Seebeck coefficient against doping and temperature", "of": {"carriers": "electrons"}, "method": {"name": "Boltzmann equation at a constant relaxation time, on r²SCAN's bands with spin–orbit coupling", "program": "The DFT code and BoltzTraP2 26.3.1", "known_error": "In our only tests with gaps over 1 eV in r²SCAN, on three oxides and TiCoSb, whose gaps reach 2.2 eV, it fell short of all 14 measured coefficients, typically by a third."}, "notes": ["BoltzTraP2 interpolated the bands from 121 k-points that symmetry leaves distinct, and misses further points near the edges by about 1 meV.", "Each mass is that of one parabolic band with as many electrons and the same conductivity or Seebeck coefficient.", "The values without an axis are for grains of all orientations side by side.", "While one sign of carrier conducts, the coefficient depends on how the relaxation time changes with energy, and not on its length. The second set of values has scattering in proportion to the density of states, which in doped crystals missed measurements by more, nearly always falling short, and sometimes had the wrong sign.", "The highest power factor is sought among the dopings of 10¹⁷ to 10²¹ per cm³ that give the coefficient the carriers' own sign, and leave the Fermi level within 0.5 eV of the gap.", "Doping only moves the Fermi level in the static crystal's bands, which is crude at 10²¹ per cm³. Phonon drag and polarons are left out, and whether the crystal can be so doped or so heated isn't calculated.", "The remaining notes are on the crystal's structure and ground state.", "The gap in r²SCAN is typically 20 to 30% too narrow, by our tests."], "caution": "Some of these results are doubtful; see the notes after them.", "values": {"net_doping_per_cm3": [1e+18, 1e+19, 1e+20, 1e+21], "seebeck_coefficient_microvolt_per_K": {"300 K": [-374, -186, -55, null], "600 K": [-464, -270, -104, null], "900 K": [-518, -321, -142, null]}, "seebeck_coefficient_with_scattering_by_density_of_states_microvolt_per_K": {"300 K": [-326, -146, -35, null], "600 K": [-416, -224, -71, null], "900 K": [-468, -273, -102, null]}, "seebeck_coefficient_by_axis_microvolt_per_K": {"a": {"300 K": [-374, -187, -55, null], "600 K": [-464, -270, -104, null], "900 K": [-518, -321, -143, null]}, "c": {"300 K": [-374, -186, -55, null], "600 K": [-464, -270, -104, null], "900 K": [-517, -321, -142, null]}}, "conductivity_over_relaxation_time_1e18_per_ohm_m_s": {"300 K": [0.07, 0.7, 6.7, null], "600 K": [0.069, 0.68, 6.6, null], "900 K": [0.067, 0.67, 6.5, null]}, "conductivity_over_relaxation_time_by_axis_1e18_per_ohm_m_s": {"a": {"300 K": [0.072, 0.71, 6.8, null], "600 K": [0.07, 0.7, 6.8, null], "900 K": [0.069, 0.69, 6.7, null]}, "c": {"300 K": [0.067, 0.67, 6.3, null], "600 K": [0.065, 0.65, 6.3, null], "900 K": [0.064, 0.64, 6.2, null]}}, "fermi_level_above_the_conduction_band_bottom_eV": {"300 K": [-0.05, 0.03, 0.19, null], "600 K": [-0.15, -0.02, 0.18, null], "900 K": [-0.27, -0.09, 0.16, null]}, "conductivity_mass_in_electron_masses": {"300 K": [0.4, 0.4, 0.42, null], "600 K": [0.41, 0.41, 0.43, null], "900 K": [0.42, 0.42, 0.43, null]}, "seebeck_mass_in_electron_masses": {"300 K": [0.4, 0.4, 0.4, null], "600 K": [0.4, 0.4, 0.4, null], "900 K": [0.4, 0.4, 0.41, null]}, "highest_power_factor_over_relaxation_time_1e10_W_per_m_K2_s": {"300 K": 2.6, "600 K": 7.3, "900 K": 13}, "doping_at_that_power_factor_per_cm3": {"300 K": 2e+19, "600 K": 6e+19, "900 K": 1e+20}, "seebeck_coefficient_at_that_power_factor_microvolt_per_K": {"300 K": -130, "600 K": -131, "900 K": -135}, "gap_of_these_bands_eV": 7.13}, "structure": {"cell": {"a": 4.759, "c": 12.995}, "sites": [["Al", "12c", 0, 0, 0.1481], ["O", "18e", 0.3064, 0, 0.25]], "relaxed_in": "r²SCAN", "starting_structure": "a measured one from the Crystallography Open Database"}, "ground_state": {"method": "r²SCAN", "program": "dft", "energy_above_hull_meV_per_atom": 0, "magnetic_order": "none"}, "notes_on_the_results": {"notes": ["The bands have a gap of 7.13 eV, against a gap of 7.14 eV without spin–orbit coupling.", "Within 0.3 eV of their bottom, the conduction bands have minima at Γ (one valley).", "A null Seebeck coefficient at one doping is where the Fermi level would lie over 0.5 eV beyond the gap, which wasn't calculated."]}, "run_times": {"this_property": ["r²SCAN+SOC single point with band energies, 2 runs (10 atoms, 100 k-points): 7 s (bands at 68 k-points) and 8 s (bands at 55 k-points) on 16 vCPUs (AMD EPYC).", "r²SCAN+SOC single point with band energies (10 atoms, 100 k-points, bands at 22 k-points): 21 s on 4 vCPUs (AMD EPYC).", "BoltzTraP2, band interpolation and Boltzmann transport (10 atoms, 8 bands, 121 irreducible k-points): 10 s on 4 vCPUs (AMD EPYC).", "BoltzTraP2, band interpolation and search for valleys (10 atoms, 8 bands, 121 irreducible k-points): 5 s on 4 vCPUs (AMD EPYC).", "Together these used 6.4 vCPU-minutes."]}}